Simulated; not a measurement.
{"reaction": "[Si(OH)₄] + C₄H₆O₆ ⇌ [Si(C₄H₅O₆)(OH)₃] + H₂O", "what": "Exchange of hydroxide, oxide or water for C₄H₆O₆, to give Si(IV) with 1 × L-tartrate, at a net charge of 0", "ligand": {"name": "L-tartrate", "as_a_neutral_molecule": "C₄H₆O₆", "SMILES_without_its_movable_protons,_and_with_its_donors_numbered": "[O-:2]C(=[O:3])[C@H]([O-:1])[C@@H]([O-:6])C([O-:4])=[O:5]"}, "about": "An equilibrium in water at 25 °C and infinite dilution, of the sort that decides what wet etches, cleans and polishes dissolve and keep in solution. A complex here has one central atom, and is given in its lowest form found, with whatever number of bound waters that has. Ions and ligands are crossed to fill series, so many of these species would really precipitate, polymerise or react further, or form too slowly to be seen, and none of that is considered.", "series": ["Exchange of hydroxide, oxide or water for C₄H₆O₆, to give M(IV) with 1 × L-tartrate, at a net charge of 0", "Exchange of hydroxide, oxide or water for L, with a charge of 0, to give Si(IV) with 1 × L, at a net charge of 0", "Exchange of hydroxide, oxide or water for C₄H₆O₆, to give Si(IV) with n × L-tartrate, at a net charge of 0", "Exchange of hydroxide, oxide or water for C₄H₆O₆, to give Si(IV) with 1 × L-tartrate, at a net charge of q"], "method": {"solvent": "There are two models of the water, both inside a continuum. The fuller one gives each solute 12 explicit outer waters, beyond any that are bound to its centre. The other has no outer waters. The continuum has no hydrogen bonds, and hydrates small or highly charged ions too weakly, so without outer waters a reaction that neutralises charge is often too favourable by many powers of ten.", "structures": "The learned potential OrbMol-v2, with a cheap continuum and corrections from DFT, searched the number of bound waters, the donors, the protons' places, the shape and the conformation. The lowest forms were then relaxed in B3LYP-D4 by PySCF, in C-PCM water with SMD's radii, with def2-SVP on H to F, def2-TZVP on heavier atoms (less the main groups' f functions), and diffuse functions on N, chalcogens and halogens. They were ranked by their free energy in ωB97M-V, the main method, less 8 kJ/mol for each bound water, which is our estimate of its gain from outer waters. The lowest was given outer waters, as were any close second and any likely form with one or two more bound waters, which may last only among outer ones. The lowest of those was then taken, by that method and the potential's vibrations, or by DFT's own where those were in doubt. It's used in every method. The model with no outer waters uses the form from which that cluster was begun, which needn't be its own lowest. Except under its clusters, a species is described below as it is with no outer waters.", "outer_waters": "The learned potential searched about 250 arrangements of the outer waters on that form, and B3LYP-D4 relaxed the whole of the likeliest cluster in which the solute keeps its protons and ligands. Its vibrations are from one-sided differences of DFT's forces, less the potential's estimate of their anharmonic error. A solute X has the chemical potential of X(H₂O)₁₂, less that of (H₂O)₁₂ at a twelfth of the liquid's concentration. One minimum so stands for the liquid's many arrangements. Bound waters may come off as it relaxes, which leaves more than 12 outer ones, and those further ones are subtracted at water's own chemical potential. The solute's conformation isn't searched again among the waters, so it may keep an inner hydrogen bond that they would really open. A free ligand, or an ion with only water's ligands, usually has the mean of two or three independent searches. Any CCSD(T) value with outer waters is ωB97M-V's, plus what CCSD(T) changes in the reaction without them, in which each proton is for this counted as H₃O⁺ less H₂O. There is none if a species has another form among the waters.", "free_energies": "All methods share the terms for nuclear motion: a rigid rotor with B3LYP-D4's unscaled harmonic vibrations, from differences of its forces, with Grimme's free-rotor entropy for modes under about 100 cm⁻¹. Small imaginary wavenumbers, which waters' nearly free turns often give, count as real. The terms include the spin's multiplicity and the symmetry number, which for a complex and its clusters is that of its donors on the nearest ideal polyhedron, halved if it's chiral and its ligand isn't. A linear complex has the whole molecule's, if that is larger. Other forms, conformers and orbital degeneracy aren't counted. Solutes are at 1 mol/L, and water is the pure liquid.", "energies": "Final energies are single points by PySCF, in the def2-TZVPD basis with density fitting, in SMD's continuum of water at 25 °C, with SMD18's radii for Br and I and at least 2 Å for each metal. Elements past Kr have def2's scalar-relativistic core potentials, and there is no other relativity, no spin–orbit coupling and no counterpoise correction. The second continuum is C-PCM, with 1.2 times the van der Waals radii (1.32 Å for H, and at least 2.4 Å for metals) and no surface tensions. The values in a vacuum are on the same structures. There most ions with two or more negative charges don't bind their last electrons, which only the basis holds in. CCSD(T) is a composite estimate of its basis limit in a vacuum, with ωB97M-V's solvation energy added: Hartree–Fock in quadruple zeta, MP2's correlation extrapolated from triple and quadruple zeta (both by PySCF), and Psi4's DLPNO-CCSD(T) less its local MP2 in triple zeta, with its normal cut-offs, but for a tight one on pairs and looser ones on triples. The bases are jun-cc-pV(n+d)Z for H, B to F and Al to Cl, cc-pwCVnZ for the d block, and aug-cc-pwCVnZ less its highest diffuse shell for the heavier p block, with core potentials from Cu on. The d block's outer cores and the heavier p block's d shells are correlated, and other cores are frozen. On 14 small reactions of ours, the local approximation was 0.014 eV (0.6% of their mean size) from canonical CCSD(T) on average, and at most 0.04 eV (3%), and bound every complex a little too weakly.", "water": "With outer waters, a water molecule's chemical potential is the step from (H₂O)₁₂ to (H₂O)₁₃, by the means of about 16 searches of each. Without them, it's that of one molecule in the continuum, at 55.34 mol/L.", "properties": "Charges, spins and Wiberg's bond orders are of ωB97M-V's orbitals in SMD, in intrinsic atomic orbitals that are built on the free atoms' Hartree–Fock orbitals. The frontier levels are that calculation's too, where the lowest empty one is often a diffuse state, and the dipole is about the centre of mass.", "tests": "Of 464 species that were searched again with twice the starts, 13 came out over 14 kJ/mol lower with outer waters, which is 2.5 powers of ten in a constant, and 13 as much higher. The largest fall was 25 kJ/mol. Of 925 searches of outer waters on ions that had several, 1 ended over 25 kJ/mol above their middle one, or the lower of two. Such a stray is left out, but wouldn't be noticed in a complex with a ligand, which nearly always has only one. In 189 reactions with no outer waters, ωB97M-V/def2-QZVPPD was 2.9 kJ/mol from the main method on average (4.2% of their free energies' mean size). In 189 reactions with no outer waters, ωB97M-V by Psi4 was 0.9 kJ/mol from the main method on average (1.3% of their free energies' mean size).", "runs": "The runs below include those on rival forms, whose warnings needn't apply to the forms that are used."}, "results": [{"model": "with 12 outer waters", "equation": "[Si(OH)₄] + C₄H₆O₆ ⇌ [Si(C₄H₅O₆)(OH)₃] + H₂O", "known_error": "We found too few measured constants of this sort to check it. As a rough guide, this is the check of our binding constants. Against 553 binding constants that were measured, or follow from measured constants, ωB97M-V's values with 12 outer waters were 2.5 powers of ten off on average (50% of their mean size), with a mean error of +1.8.", "scatter": "Independent searches of one solute's outer waters scatter by about 6 kJ/mol, which here is a standard deviation of about 1.3 in the value.", "log₁₀ K of exchange": {"ωB97M-V": 0.6, "PBE0-D3(BJ)": -0.1, "r²SCAN-D4": -0.2, "CCSD(T)": 0.5}, "agreement": "The 4 methods differ in sign, and span 0.8. They share the structures and the model of the water, whose errors aren't in that spread."}, {"model": "with no outer waters", "equation": "[Si(OH)₄] + C₄H₆O₆ ⇌ [Si(C₄H₅O₆)(OH)₃] + H₂O", "known_error": "We found too few measured constants of this sort to check it. As a rough guide, this is the check of our binding constants. Against 553 binding constants that were measured, or follow from measured constants, ωB97M-V's values with no outer waters were 9.3 powers of ten off on average (185% of their mean size), with a mean error of +9.3.", "log₁₀ K of exchange": {"ωB97M-V": -1.6, "PBE0-D3(BJ)": -2.4, "r²SCAN-D4": -2.2, "LC-ωPBE-D3(BJ)": -1.7, "CCSD(T)": -1.7}, "agreement": "The 5 methods agree in sign, and span 0.8, or 50% of ωB97M-V's value. They share the structures and the model of the water, whose errors aren't in that spread.", "in_another_continuum": {"ωB97M-V in C-PCM": -1.6}}], "free_energy's_parts_kJ_per_mol": {"ωB97M-V energy in a vacuum": -10.6, "ωB97M-V SMD solvation": 5.7, "B3LYP-D4 nuclear motion, with spin and symmetry": 14.0, "total with no outer waters": 9.1, "ωB97M-V change to the model with outer waters": -12.6, "total with 12 outer waters": -3.4}, "species": [{"species": "[Si(OH)₄]", "spin": "singlet", "coordination_number": 4, "shape": "tetrahedral", "bonds_to_the_centre": [{"donor": "OH", "B3LYP-D4_lengths_Å": [1.635, 1.635, 1.635, 1.635], "ωB97M-V_bond_orders": [0.75, 0.75, 0.75, 0.75]}], "ωB97M-V_charges_e": {"Si": 1.97, "OH, on average": -0.49}, "most_positive_proton": {"on": "O", "ωB97M-V_charge_e": 0.426, "B3LYP-D4_bond_length_Å": 0.969}, "ωB97M-V_levels_eV": {"highest filled": -11.396, "lowest empty": 0.559}, "ωB97M-V_dipole_D": 0.03, "ωB97M-V_SMD_solvation_energy_kJ_per_mol": -68.9, "CCSD_T1_diagnostic": 0.011, "B3LYP-D4_zero_point_energy_kJ_per_mol": 148.4, "B3LYP-D4_symmetric_stretch_of_the_bonds_to_the_centre_cm⁻¹": 768, "symmetry_number": 12, "searched": {"relaxations by the learned potential": 264, "constitutions ranked by DFT": 4, "forms that DFT began to relax": 3}, "its_clusters_with_outer_waters": [{"hydrogen_bonds_given_to_the_outer_waters": 4, "hydrogen_bonds_taken_from_them": 5, "ωB97M-V_charge_on_them_e": 0.13, "B3LYP-D4_bonds_to_the_centre_Å": {"OH": [1.63, 1.635, 1.639, 1.642]}, "ωB97M-V_chemical_potential_less_that_with_no_outer_waters_kJ_per_mol": 4.4}, {"hydrogen_bonds_given_to_the_outer_waters": 4, "hydrogen_bonds_taken_from_them": 4, "ωB97M-V_charge_on_them_e": 0.17, "B3LYP-D4_bonds_to_the_centre_Å": {"OH": [1.634, 1.635, 1.635, 1.64]}, "ωB97M-V_chemical_potential_less_that_with_no_outer_waters_kJ_per_mol": -0.4}, {"hydrogen_bonds_given_to_the_outer_waters": 4, "hydrogen_bonds_taken_from_them": 4, "ωB97M-V_charge_on_them_e": 0.17, "B3LYP-D4_bonds_to_the_centre_Å": {"OH": [1.622, 1.634, 1.637, 1.65]}, "ωB97M-V_chemical_potential_less_that_with_no_outer_waters_kJ_per_mol": -0.3}]}, {"species": "C₄H₆O₆", "spin": "singlet", "the_ligands'_movable_protons_are_on": {"carboxyl O": 2, "alcohol O": 2}, "most_positive_proton": {"on": "O", "ωB97M-V_charge_e": 0.438, "B3LYP-D4_bond_length_Å": 0.977}, "ωB97M-V_most_negative_donor's_charge_e": -0.63, "ωB97M-V_levels_eV": {"highest filled": -10.452, "lowest empty": 0.773}, "ωB97M-V_dipole_D": 5.71, "ωB97M-V_SMD_solvation_energy_kJ_per_mol": -78.4, "CCSD_T1_diagnostic": 0.0147, "B3LYP-D4_zero_point_energy_kJ_per_mol": 299.2, "symmetry_number": 1, "searched": {"relaxations by the learned potential": 220, "constitutions ranked by DFT": 1, "forms that DFT began to relax": 5}, "its_clusters_with_outer_waters": [{"hydrogen_bonds_given_to_the_outer_waters": 3, "hydrogen_bonds_taken_from_them": 6, "ωB97M-V_charge_on_them_e": 0.05, "ωB97M-V_chemical_potential_less_that_with_no_outer_waters_kJ_per_mol": 4.9}, {"hydrogen_bonds_given_to_the_outer_waters": 4, "hydrogen_bonds_taken_from_them": 5, "ωB97M-V_charge_on_them_e": 0.13, "ωB97M-V_chemical_potential_less_that_with_no_outer_waters_kJ_per_mol": 5.6}, {"hydrogen_bonds_given_to_the_outer_waters": 3, "hydrogen_bonds_taken_from_them": 4, "ωB97M-V_charge_on_them_e": 0.14, "ωB97M-V_chemical_potential_less_that_with_no_outer_waters_kJ_per_mol": -3.9}]}, {"species": "[Si(C₄H₅O₆)(OH)₃]", "spin": "singlet", "coordination_number": 4, "shape": "tetrahedral", "bonds_to_the_centre": [{"donor": "alcohol O of C₄H₅O₆", "B3LYP-D4_lengths_Å": [1.639], "ωB97M-V_bond_orders": [0.69]}, {"donor": "OH", "B3LYP-D4_lengths_Å": [1.63, 1.632, 1.635], "ωB97M-V_bond_orders": [0.76, 0.76, 0.75]}], "ωB97M-V_charges_e": {"Si": 1.95, "C₄H₅O₆": -0.49, "OH, on average": -0.49}, "the_ligands'_movable_protons_are_on": {"carboxyl O": 2, "alcohol O": 1}, "most_positive_proton": {"on": "O", "ωB97M-V_charge_e": 0.437, "B3LYP-D4_bond_length_Å": 0.977}, "ωB97M-V_levels_eV": {"highest filled": -10.634, "lowest empty": 0.598}, "ωB97M-V_dipole_D": 7.23, "ωB97M-V_SMD_solvation_energy_kJ_per_mol": -110.8, "CCSD_T1_diagnostic": 0.0138, "B3LYP-D4_zero_point_energy_kJ_per_mol": 387.1, "symmetry_number": 3, "searched": {"relaxations by the learned potential": 792, "constitutions ranked by DFT": 69, "forms that DFT began to relax": 15}, "other_forms": [{"form": "[Si(C₄H₄O₆)(OH)₂]", "spin": "singlet", "shape": "tetrahedral", "donors": {"alcohol O of C₄H₄O₆": 2, "OH": 2}, "the_ligands'_movable_protons_are_on": {"carboxyl O": 2}, "free_energy_above_it_with_no_outer_waters_kJ_per_mol": {"ωB97M-V": 9.7, "PBE0-D3(BJ)": 7.9, "r²SCAN-D4": 11.9, "LC-ωPBE-D3(BJ)": 6.4}}], "B3LYP-D4_harmonic_wavenumbers_cm⁻¹": "7 35 58 62 80 93 123 156 188 195 227 252 274 277 327 334 348 368 397 427 467 503 518 525 606 620 655 715 748 776 793 850 870 879 887 933 958 963 1006 1116 1156 1164 1202 1246 1279 1301 1334 1358 1405 1425 1766 1772 3070 3116 3687 3689 3750 3764 3809 3813", "B3LYP-D4_atoms_Å": "Si 0.000 0.000 0.000; O -2.624 -3.051 2.595; C -1.415 -3.140 2.636; O -0.719 -4.120 2.069; C -0.513 -2.130 3.349; O -1.259 -1.205 4.093; C 0.405 -1.446 2.316; O -0.409 -0.843 1.344; C 1.316 -0.419 2.990; O 1.362 0.751 2.666; O 2.063 -0.958 3.942; H 0.119 -2.690 4.054; H 1.064 -2.210 1.870; O -0.034 1.616 0.226; O -1.149 -0.220 -1.135; O 1.469 -0.582 -0.420; H -1.320 -4.737 1.608; H -1.863 -0.723 3.504; H 2.643 -0.280 4.340; H 0.443 1.912 1.019; H -1.288 -1.109 -1.496; H 1.959 -0.170 -1.147", "its_clusters_with_outer_waters": [{"hydrogen_bonds_given_to_the_outer_waters": 6, "hydrogen_bonds_taken_from_them": 6, "ωB97M-V_charge_on_them_e": 0.31, "B3LYP-D4_bonds_to_the_centre_Å": {"alcohol O of C₄H₅O₆": [1.636], "OH": [1.627, 1.631, 1.635]}, "ωB97M-V_chemical_potential_less_that_with_no_outer_waters_kJ_per_mol": -18.2}], "the_first_cluster's_B3LYP-D4_atoms_Å": "Si 0.000 0.000 0.000; O -2.113 -2.076 3.391; C -0.915 -2.262 3.275; O -0.383 -3.330 2.716; C 0.137 -1.258 3.755; O -0.439 -0.212 4.493; C 0.929 -0.743 2.529; O 0.011 -0.202 1.623; C 1.945 0.295 3.000; O 1.884 1.483 2.718; O 2.873 -0.232 3.766; H 0.835 -1.794 4.415; H 1.494 -1.581 2.093; O -0.223 1.583 -0.322; O -1.304 -0.775 -0.609; O 1.401 -0.585 -0.584; H -1.084 -3.915 2.238; H -1.102 0.290 3.952; H 3.340 0.493 4.315; H -0.292 2.190 0.478; H -1.267 -1.770 -0.720; H 1.813 -0.209 -1.420; O -1.922 -4.275 -3.371; H -2.365 -3.575 -3.877; H -2.577 -4.990 -3.321; O 2.492 0.484 -2.733; H 2.254 0.015 -3.547; H 2.002 1.345 -2.771; O 3.670 1.543 5.453; H 3.913 2.408 5.088; H 2.731 1.639 5.762; O -1.110 -3.417 -0.885; H -0.120 -3.513 -0.854; H -1.395 -3.730 -1.776; O -3.435 -0.037 1.055; H -4.031 0.527 0.540; H -2.752 -0.337 0.413; O 1.595 -3.383 -0.690; H 1.640 -2.403 -0.646; H 1.854 -3.689 0.210; O -0.352 2.945 1.936; H 0.448 2.490 2.281; H -1.093 2.473 2.385; O -1.964 -4.744 1.293; H -1.743 -4.300 0.428; H -2.903 -4.559 1.449; O -2.254 1.320 3.120; H -2.709 0.836 2.383; H -2.962 1.662 3.687; O 2.209 -4.165 1.913; H 1.356 -3.905 2.317; H 2.264 -5.124 2.040; O 1.050 2.779 -2.453; H 0.401 2.971 -3.146; H 0.524 2.419 -1.700; O 1.035 1.484 6.171; H 0.569 2.333 6.132; H 0.541 0.896 5.553"}], "run_times": ["a search by a learned potential (OrbMol-v2, with a cheap continuum), with single points by B3LYP-D4 in C-PCM water in PySCF, 2 runs (3 to 15 atoms): 18 to 54 s each on 8 vCPUs (AMD EPYC, Intel Xeon).", "relaxation of the likeliest forms by B3LYP-D4 in C-PCM water, in PySCF, 2 runs (3 to 9 atoms): 17 to 66 s each on 4 vCPUs (AMD EPYC).", "a search by a learned potential (OrbMol-v2, with a cheap continuum), with single points and forces by B3LYP-D4 in C-PCM water in PySCF (15 atoms): 92 s on 8 vCPUs (AMD EPYC).", "vibrations by B3LYP-D4 in C-PCM water, in PySCF, 2 runs (3 to 9 atoms): 5 to 109 s each on 4 vCPUs (AMD EPYC).", "def2-TZVPD single points in PySCF, in four functionals in SMD water, and in ωB97M-V also in C-PCM and a vacuum, 16 runs (3 to 22 atoms): 11 to 1,144 s each on 4 vCPUs (AMD EPYC, Intel Xeon).", "a search for forms with more bound waters by a learned potential (OrbMol-v2, with a cheap continuum), with single points by B3LYP-D4 in C-PCM water in PySCF, 2 runs (15 to 28 atoms): 43 to 172 s each on 8 vCPUs (AMD EPYC).", "a search of outer waters by a learned potential (OrbMol-v2, with a cheap continuum), 7 runs (45 to 58 atoms): 627 to 1,247 s each on 32 vCPUs (AMD EPYC, Intel Xeon).", "relaxation with outer waters by B3LYP-D4 in C-PCM water, in PySCF, 7 runs (45 to 58 atoms): 370 to 943 s each on 16 vCPUs (AMD EPYC, Intel Xeon).", "vibrations with outer waters by B3LYP-D4 in C-PCM water, in PySCF, 12 runs (45 to 58 atoms): 1,275 to 2,456 s each on 32 vCPUs (AMD EPYC, Intel Xeon).", "def2-TZVPD single points in PySCF, in three functionals in SMD water, 6 runs (45 to 52 atoms): 548 to 1,033 s each on 16 vCPUs (AMD EPYC, Intel Xeon).", "a search by a learned potential (OrbMol-v2, with a cheap continuum), with single points by B3LYP-D4 in C-PCM water in PySCF, 2 runs (16 to 28 atoms): 230 to 427 s each on 16 vCPUs (AMD EPYC, Intel Xeon).", "relaxation of the likeliest forms by B3LYP-D4 in C-PCM water, in PySCF, 4 runs (16 to 25 atoms): 200 to 516 s each on 8 vCPUs (AMD EPYC).", "vibrations by B3LYP-D4 in C-PCM water, in PySCF, 3 runs (16 to 22 atoms): 182 to 680 s each on 16 vCPUs (AMD EPYC).", "a search by a learned potential (OrbMol-v2, with a cheap continuum), with single points and forces by B3LYP-D4 in C-PCM water in PySCF, 2 runs (25 to 28 atoms): 472 to 842 s each on 16 vCPUs (AMD EPYC, Intel Xeon).", "def2-TZVPD single points in PySCF, in three functionals in SMD water (58 atoms): 1,064 s on 32 vCPUs (AMD EPYC)."]}